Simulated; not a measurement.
{"formula": "Sr3GeO5", "space_group": "P4/ncc", "property": "point defect", "of": {"defect": "C on O's site", "site": ["O", "16g", 0.163, 0.5755, 0.4023]}, "method": {"name": "r²SCAN supercell at one k-point, searched from several starting structures in PBEsol, corrected for its size, and set against HSE06's band edges", "program": "VASP 6.6.1, with our DFT code for the band edges and the permittivity, and pydefect 0.10.1 for the correction", "known_error": "Twenty-four acceptors' levels were 0.26 eV from measured ones on average, and mostly too deep; formation energies were 0.5 eV off for Schottky and Frenkel pairs, nearly all in halides, and a like calculation of neutral oxygen vacancies was 0.8 eV off."}, "notes": ["The remaining notes are on the crystal's structure and ground state.", "The gap in r²SCAN is typically 20 to 30% too narrow, by our tests."], "caution": "Some of these results are doubtful; see the notes after them.", "values": {"stable_charges": null, "transition_levels": null, "formation_energy_with_fermi_level_at_valence_band_top_eV": null, "formation_energy_with_fermi_level_in_mid_gap_eV": null}, "structure": {"origin_choice": 2, "cell": {"a": 7.073, "c": 11.117}, "sites": [["Sr", "4c", 0.25, 0.25, -0.0114], ["Sr", "8f", 0.0559, 0.9441, 0.25], ["Ge", "4b", 0.75, 0.25, 0], ["O", "4c", 0.25, 0.25, 0.2079], ["O", "16g", 0.163, 0.5755, 0.4023]], "relaxed_in": "r²SCAN", "starting_structure": "a calculated one from the Materials Project"}, "ground_state": {"method": "r²SCAN", "program": "our DFT code", "energy_above_hull_meV_per_atom": 6, "magnetic_order": "none"}, "notes_on_the_results": {"notes": ["Charges from +4 to −2 were calculated, in a supercell of 72 atoms whose images lie 10.0 Å apart. There, at one mean-value k-point, away from Γ, VASP relaxed 26 defect structures with PBEsol, and then, with r²SCAN, the best at each charge that the defect held. A relaxation stops, often at its first step in the second functional, once it is predicted to gain under 4 meV more in the first or 8 meV in the second, and that gain is counted. One that runs out of steps may have up to 50 meV left. The size correction (after Kumagai and Oba) uses a static permittivity of 11.0 to 14.0 by axis. Of two sites it is on the one that is lowest at a charge of −2, by 2.88 eV in PBEsol. Its other charges were started only there, and on another site its levels may differ.", "The band edges are HSE06's, by our DFT code, 4.6 eV apart. Aligned by the mean electrostatic potential, HSE06's valence-band top lies 0.75 eV below r²SCAN's, and its conduction-band bottom 0.21 eV above r²SCAN's, whose gap is 3.67 eV with the supercell's settings. Unless it is said below, a deep level stays put while those edges move, so its depth changes by that edge's shift.", "The defect's levels aren't settled, since at a charge of +4 a run didn't finish or didn't settle.", "The study goes on without counting those runs of the defect, so none of the numbers below is settled. As the Fermi level rises through the gap, the defect's charge goes from +4 to +2, then +1, then −1, then −2. (+4/+2) lies 1.72 eV above the valence-band top and 2.91 eV below the conduction-band bottom. It takes more than one electron at once (negative U), and there the charge +3 lies 0.35 eV higher. (+2/+1) lies 1.92 eV above the valence-band top and 2.71 eV below the conduction-band bottom. (+1/−1) lies 2.79 eV above the valence-band top and 1.84 eV below the conduction-band bottom. It takes more than one electron at once (negative U), and there the charge 0 lies 0.55 eV higher. (−1/−2) lies 3.33 eV above the valence-band top and 1.30 eV below the conduction-band bottom.", "At a charge of −2, it has 1 Ge at 1.82 Å and 3 Sr at 2.44 to 2.76 Å, where O had 1 Ge at 1.76 Å and 3 Sr at 2.47 to 2.62 Å, and lies 0.3 Å off the site. At a charge of −1, with one unpaired electron and 73% of the atoms' spin on one C, it has 1 Ge at 1.86 Å and 3 Sr at 2.52 to 2.78 Å, where O had 1 Ge at 1.76 Å and 3 Sr at 2.47 to 2.62 Å, and lies 0.3 Å off the site. At a charge of +1, with one unpaired electron and 80% of the atoms' spin on one C and one O, it has 1 O at 1.36 Å, 1 Ge at 1.95 Å and 1 Sr at 2.52 Å, where O had 1 Ge at 1.76 Å and 3 Sr at 2.47 to 2.62 Å (of which 2 Sr are now 2.82 to 2.85 Å away), and lies 0.4 Å off the site, and one O atom has moved 1.7 Å towards the defect's site. At a charge of +2, it has 1 O at 1.27 Å and 1 Sr at 2.58 Å, where O had 1 Ge at 1.76 Å and 3 Sr at 2.47 to 2.62 Å (of which 2 Sr are now 2.85 to 3.07 Å away and 1 Ge is now 2.04 Å away), and lies 0.5 Å off the site, and one O atom has moved 1.7 Å towards the defect's site. At a charge of +4, it has 2 O at 1.28 Å, where O had 1 Ge at 1.76 Å and 3 Sr at 2.47 to 2.62 Å (of which 3 Sr are now 2.89 to 3.83 Å away and 1 Ge is now 1.96 Å away), and lies 1.0 Å off the site, and one O atom has moved 2.1 Å towards the defect's site.", "Formation energy, not settled: 3.51 eV with the Fermi level in mid-gap (−4.15 eV at the valence-band top and 0.85 eV at the conduction-band bottom), under the conditions of growth that favour the defect most, with chemical potentials, counted from the elements at 0 K, of 0.00 eV for C and −3.66 eV for O, in equilibrium with elemental C, elemental Ge, solid SrO from the Materials Project and solid Sr₂GeO₄ from the Materials Project. Where the energy is below zero, the defect would form until it had moved the Fermi level. These energies put the crystal 6 meV per atom above its competing phases of other formulas, which is within the functional's error, so it is taken as level with them, which narrows the chemical potentials' range or fixes them.", "At a charge of +4 the defect can capture an electron from the conduction-band bottom, which frees 2.55 eV. Its luminescence isn't settled, since its levels aren't, so these numbers are only for information. The atoms then move, by 3.4 amu^½ Å in mass-weighted distance, and give 1.41 eV to phonons, so the emission peaks at 1.14 eV. Of that relaxation, 0.44 eV is the correction for the cell's size, mostly for the ions' polarisation beyond it. The motion and its forces are only those within the cell. By the forces that set off that motion, the phonons' mean energy is 77 meV, and so the Huang–Rhys factor is 18. That makes the band 0.78 eV wide at half its height in the cold, and 0.82 eV at 300 K. The two states' parabolas cross 0.23 eV up, which is the classical barrier to capture without light. Any error in HSE06's gap passes into these energies. This capture is at the level (+4/+3), 2.07 eV above the valence-band top and 2.55 eV below the conduction-band bottom. That isn't among the levels above, since the state at a charge of +3 misses being stable by 0.35 eV where it comes nearest. In that state, with one unpaired electron and 45% of the atoms' spin on one C, it has 2 O at 1.35 to 1.37 Å, 1 Ge at 1.93 Å and 1 Sr at 2.68 Å, where O had 1 Ge at 1.76 Å and 3 Sr at 2.47 to 2.62 Å (of which 2 Sr are now 3.05 to 3.60 Å away), and lies 0.8 Å off the site, and one O atom has moved 1.9 Å towards the defect's site.", "At a charge of +4 at least one starting structure didn't settle, or rearranged the whole cell, and is left out.", "No charge more positive than +4 was calculated, though it may reach one, so a level may be missing, and the formation energy too high. Only the nearest neighbours are listed, so longer bonds may be left out.", "The remaining notes are on the crystal's structure and ground state.", "The crystal's relaxation moved far from the starting structure."]}, "run_times": {"this_property": ["Our DFT code, r²SCAN single point (36 atoms, 16 k-points): 11 s on 4 vCPUs (AMD EPYC).", "Our DFT code, HSE06 single point with band energies (36 atoms, 18 k-points, bands at 1 k-point): 2.1 min on 16 vCPUs (AMD EPYC).", "Our DFT code, r²SCAN single point with band energies (36 atoms, 32 k-points, bands at 4 k-points): 17 s on 4 vCPUs (AMD EPYC).", "Our DFT code, r²SCAN DFPT Γ-point phonons, permittivity and Born charges with their ground state (36 atoms, 16 k-points, further k-points of its own for the field's response): 82 s on 16 vCPUs (AMD EPYC).", "pydefect, finite-size charge corrections, 27 runs: 2 to 3 s each on 4 vCPUs, summing to 59 s.", "Its runs, timed or not, include those on the perfect crystal, and any on an element, but not those behind its hull of competing phases."]}}